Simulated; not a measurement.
{"formula": "SrScSi4", "space_group": "Pbam", "property": "orbital make-up of the electronic states", "method": {"name": "r²SCAN, with Löwdin's projections of the states", "program": "our DFT code", "known_error": "In our tests on 61 crystals, our DFT code and VASP agreed within 0.05 eV on a centre and 1 point on a share nine times in ten, but another choice of orbitals often changes a share by 10 to 60% of itself, and typically moves a centre by 0.1 eV, or by 0.3 for an early metal's d and 0.7 for a metal's p."}, "notes": ["Our DFT code projects the states on free atoms' orbitals, made orthogonal by Löwdin's method, and our own script averages over energy, so counts and shares are approximate.", "A shell's centre is the mean energy of the middle 80% of its filled states, over all its element's atoms, and its marks are the means around their 10% and 90% points. Its count includes its share of the bonds, so a formally empty shell has one too.", "Energies are from the Fermi level, and states are counted down to −17 eV. A shell may have gaps between its marks, so its centre is a mean and needn't be a level. Weight in a distant band can pull a mark far out, and the centre too.", "Densities of states are of both spins, and are converged to about 5%, except beside narrow peaks and in dips. Those at the Fermi level are averaged over about 0.1 eV, so beside a steep edge they take in its tail.", "The rest of the states lies in shells that aren't named, such as most elements' outer s, or in no orbital, as between the atoms. Most metals' empty p shells aren't projected on, so their neighbours' counts and shares take in part of that weight.", "The empty d shell of Sr is projected on for the shares, and not for the counts.", "The d shells of Sr and Sc are wide enough to take in part of the neighbours' states, so their weight in the filled states and at the Fermi level can be too high."], "structure": {"cell": {"a": 7.782, "b": 15.262, "c": 4.087}, "sites": [["Sr", "4g", 0.1209, 0.1524, 0], ["Sc", "4g", 0.1277, 0.4134, 0], ["Si", "4h", 0.0286, 0.6927, 0.5], ["Si", "4h", 0.128, 0.9558, 0.5], ["Si", "4h", 0.1234, 0.5454, 0.5], ["Si", "4h", 0.2263, 0.8076, 0.5]], "relaxed_in": "r²SCAN", "starting_structure": "a calculated one from the Alexandria database"}, "values": {"filled_shells": {"Sc 3d": {"electrons_per_atom": 2.1, "centre_eV": -1.96, "lower_mark_eV": -7.1, "upper_mark_eV": -0.3}, "Si 3p": {"electrons_per_atom": 3.1, "centre_eV": -3.91, "lower_mark_eV": -8.4, "upper_mark_eV": -1.0}}, "states_at_the_fermi_level_per_eV_per_atom": 0.41, "mean_states_per_eV_per_atom_in_ranges_from_the_fermi_level": {"−1.5 to 0 eV": 0.43, "−0.3 to 0 eV": 0.46, "0 to 0.3 eV": 0.4, "0 to 1.5 eV": 0.4}, "shares_at_the_fermi_level_percent": {"Si 3p": 39, "Sc 3d": 24, "Sr 4d": 14, "the rest": 23}, "states_at_the_fermi_level_per_eV_per_atom_of_its_element": {"Sr 4d": 0.34, "Sc 3d": 0.6, "Si 3p": 0.24}}, "ground_state": {"method": "r²SCAN", "program": "our DFT code", "energy_above_hull_meV_per_atom": 103, "magnetic_order": "none"}, "notes_on_the_results": {"notes": ["Within 1.5 eV of the Fermi level the density of states, per eV and atom and averaged over about 0.1 eV, is highest (0.55) at −0.90 eV. Within 1.5 eV of the Fermi level it is lowest (0.28) at −1.35 eV."]}, "run_times": {"this_property": ["Our DFT code, r²SCAN single point with density of states, 2 runs (24 atoms, 135 k-points, 720-point k-mesh for the density of states): 46 to 69 s each on 16 vCPUs.", "Of these, the runs added for the analysis of the shells (methods run: r²SCAN) used 12 vCPU-minutes.", "Of these, the runs added for the analysis of the Fermi level (methods run: r²SCAN) used 18 vCPU-minutes.", "A calculation may also rest on runs that weren't added for it."]}}